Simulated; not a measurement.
{"formula": "Cu3InS4", "space_group": "Pmn2_1", "property": "electric field gradients and quadrupole couplings", "method": {"name": "r²SCAN", "program": "dft", "known_error": "In our tests on 74 crystals, 83 quadrupole couplings of various elements lay typically 10% from the measured ones, and within 25% four times in five, though small ones can be far off."}, "notes": ["The gradients are for atoms at rest. Vzz is the tensor's principal value of largest size. A coupling is the size of eQVzz/h, for the isotope's tabulated quadrupole moment Q (Stone, IAEA, INDC(NDS)-0833, 2021). A site's number counts its element's sites in the structure's order.", "Spin–orbit coupling is left out, which can move the gradients at and beside In. In our tests it moved some heavy elements' by next to nothing, and Bi's in Bi₂Se₃ by over half."], "caution": "Some of these results are doubtful; see the notes after them.", "values": {"sites": {"Cu1": {"Vzz_1e21_V_per_m2": -1.44, "asymmetry": 0.37, "Vzz_axis": "towards a neighbouring S", "isotope": "63Cu", "quadrupole_coupling_size_MHz": 7.66, "highest_NQR_line_MHz": 3.91}, "Cu2": {"Vzz_1e21_V_per_m2": -1.98, "asymmetry": 0.58, "Vzz_axis": "at 28° to its shortest bond (to S)", "isotope": "63Cu", "quadrupole_coupling_size_MHz": 10.5, "highest_NQR_line_MHz": 5.55}, "In": {"Vzz_1e21_V_per_m2": -1.17, "asymmetry": 0.01, "isotope": "115In", "quadrupole_coupling_size_MHz": 21.9, "highest_NQR_line_MHz": 3.65}, "S1": {"Vzz_1e21_V_per_m2": 3.73, "asymmetry": 0.69, "isotope": "33S", "quadrupole_coupling_size_MHz": 6.26, "highest_NQR_line_MHz": 3.37}, "S2": {"Vzz_1e21_V_per_m2": 4.4, "asymmetry": 0.3, "isotope": "33S", "quadrupole_coupling_size_MHz": 7.38, "highest_NQR_line_MHz": 3.74}, "S3": {"Vzz_1e21_V_per_m2": 3.91, "asymmetry": 0.65, "isotope": "33S", "quadrupole_coupling_size_MHz": 6.56, "highest_NQR_line_MHz": 3.5}}}, "structure": {"cell": {"a": 7.503, "b": 6.481, "c": 6.295}, "sites": [["Cu", "2a", 0, 0.1728, 0], ["Cu", "4b", 0.2496, 0.6644, 0.001], ["In", "2a", 0, 0.8379, 0.5007], ["S", "2a", 0, 0.1961, 0.6428], ["S", "2a", 0, 0.839, 0.1055], ["S", "4b", 0.2342, 0.3435, 0.144]], "relaxed_in": "r²SCAN", "starting_structure": "a calculated one from the Alexandria database"}, "ground_state": {"method": "r²SCAN", "program": "dft", "energy_above_hull_meV_per_atom": 11, "magnetic_order": "none"}, "notes_on_the_results": {"notes": ["At Cu1, a coarser mesh of k-points changes the gradient by 11%.", "At Cu2, a coarser mesh of k-points changes the gradient by 6%.", "By Löwdin's projections, Cu1's d orbitals hold 9.63 electrons, and dxy + dx²−y² − (dxz + dyz)/2 − dz² is −0.01, with z along the axis of Vzz; Cu2's d orbitals hold 9.63 electrons, and dxy + dx²−y² − (dxz + dyz)/2 − dz² is −0.03, with z along the axis of Vzz. These counts move charge from anions to cations, so they compare only between sites with like neighbours, and to about 0.03 electron. A positive imbalance makes Vzz more positive, but uneven p orbitals, which aren't counted, often outweigh it.", "At In, S1, S2 and S3, a coarser mesh of k-points may change the gradient by up to a quarter, or by 0.04 × 10²¹ V/m² where it is small.", "The remaining notes are on the crystal's structure and ground state.", "Another structure of this formula, one built by analogy with a form of Cu₃SnS₄, in space group I-42m, lies 8 meV per atom below the crystal."]}, "run_times": {"this_property": ["r²SCAN single point with electric field gradients, 2 runs (16 atoms): 17 s (300 k-points) and 26 s (588 k-points) on 16 vCPUs (AMD EPYC).", "r²SCAN single point (16 atoms, 300 k-points): 19 s on 16 vCPUs (AMD EPYC).", "Together these used 17 vCPU-minutes."]}}